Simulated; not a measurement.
{"formula": "Fe7Co", "space_group": "R-3m", "property": "surface energy and work function", "of": {"face": "(1 0 -1 1)", "terminations": ["Fe, with Fe at 0.43 Å, Fe at 0.86 Å and Co at 1.29 Å beneath it as cut", "Fe, with Fe at 0.43 Å, Fe at 0.86 Å, Fe at 1.29 Å and Co at 1.72 Å beneath it as cut"]}, "method": {"name": "r²SCAN on a slab", "program": "dft", "known_error": "In our r²SCAN tests on four faces of Fe and Ni, work functions were 0.25 to 1.0 eV too low, and Fe's mean surface energy matched measurement; other magnets' are untested."}, "notes": ["The slab was started in the crystal's magnetic order, and no other was tried at the face.", "The surface stress is rough: in our test on one face of a metal, it went from 0.8 to 1.9 N/m with the mesh and the thickness.", "The moments are sizes, for each element's outermost atoms, however deep those lie. Each is within a sphere whose radius is about 0.4 of its atom's shortest bond, so a change in that bond at the face changes the value by that alone.", "The cut breaks 66.8 Fe–Fe (2.45 to 2.88 Å) and 14.8 Fe–Co (2.46 to 2.87 Å) bonds per nm², for the two new faces together.", "The slab's two sides differ, so its energy and stress are their means, and any pair of numbers is in the order of the terminations.", "The slab is bare and stoichiometric. A learned potential (PET-OMat) chose its cut and starting positions, from which r²SCAN relaxed it, with its middle held. A reconstruction may have been missed, and no other thickness was tried.", "The remaining notes are on the crystal's structure and ground state.", "r²SCAN puts the magnetic metals Cr, Fe and Co too low in energy beside many of their compounds, so one that has been made can seem unstable, most of all where that element is among its competing phases.", "r²SCAN can give a metal moments that are too large, or that the real one lacks, and can choose the wrong order."], "structure": {"cell": {"a": 4.032, "c": 19.74}, "sites": [["Fe", "3a", 0, 0, 0], ["Fe", "6c", 0, 0, 0.1263], ["Fe", "6c", 0, 0, 0.2515], ["Fe", "6c", 0, 0, 0.3763], ["Co", "3b", 0, 0, 0.5]], "relaxed_in": "r²SCAN", "starting_structure": "a calculated one from the Alexandria database", "slab": {"atoms": 24, "thickness_A": 10.3, "surface_cell": {"a": 4.03, "b": 6.98, "gamma": 106.8}}}, "values": {"mean_surface_energy_J_per_m2": 2.71, "work_function_eV": [3.89, 3.92], "mean_tensile_surface_stress_averaged_over_directions_N_per_m": 2.5, "outer_atoms_move_out_from_slab_middle_A": [{"Fe": -0.16}, {"Fe": -0.07}], "moment_within_spheres_of_topmost_atoms_μB": [{"Fe": 3.09, "Co": 1.95}, {"Fe": 3.08, "Co": 1.95}], "their_moment_within_spheres_in_the_crystal_μB": [{"Fe": 2.89, "Co": 1.94}, {"Fe": 2.83, "Co": 1.94}]}, "ground_state": {"method": "r²SCAN", "program": "dft", "energy_above_hull_meV_per_atom": 7, "magnetic_order": "ferromagnetic"}, "notes_on_the_results": {"notes": ["Another cut of this face gives 2.69 J/m²."]}, "run_times": {"this_property": ["The learned potential PET-OMat, first guess at the structure, which DFT may not use (8 atoms): 13 s on 4 vCPUs (AMD EPYC).", "The learned potential PET-OMat, screening and relaxations of candidate slabs, 3 runs (at most 96 atoms): from 39 s (1 face) to 2.8 min (15 faces) on 16 vCPUs (AMD EPYC), summing to 4.2 min.", "r²SCAN relaxation in a fixed cell, 4 runs (spin-polarised, cell with vacuum): from 29 s (16 atoms, 81 k-points, 5 steps) to 3.5 min (48 atoms, 36 k-points, 4 steps) on 16 vCPUs (AMD EPYC), summing to 8.0 min.", "r²SCAN single point, 8 runs (spin-polarised): from 25 s (8 atoms, 1,960 k-points) to 3.6 min (48 atoms, 64 k-points, cell with vacuum) on 16 vCPUs (AMD EPYC), summing to 15 min.", "Together these used 7.2 vCPU-hours.", "These runs were for 4 cuts of its faces together."]}}